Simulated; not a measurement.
{"formula": "Au4Al", "space_group": "Cmmm", "property": "optical response and colour of a metal", "method": {"name": "r²SCAN", "program": "dft", "known_error": "In our tests on 21 metals, its reflectance near 633 nm missed the measured one by 4 percentage points in the median, but by 19 to 28 in copper, TiN and AuAl₂, and in an earlier test by 38 in VN."}, "notes": ["The spectrum is that of independent particles, without local fields or spin–orbit coupling. The free electrons' damping isn't calculated, but taken as 0.1 eV. The transitions between bands are smeared by 0.1 eV, and their lifetimes, which would smooth peaks and dips, are left out.", "A reflectance is a flat surface's at normal incidence, and the colour is that of its mirror reflection in daylight. They and ε are means over polarisations. The film is free-standing and has that mean ε, and the sunlight is AM1.5G. The sphere is far smaller than the wavelength, and a value for a range is a mean over photon energy.", "r²SCAN puts the filled d bands of Au too high, so any transitions from them begin too low, in a true metal by some tenths of an eV.", "The lowest plasmon is taken as the first energy at which ε₁ rises through zero with an ε₂ under 2, or under 5 if that zero is sharp."], "caution": "The crystal's structure or ground state is in some doubt; see the notes after the results.", "structure": {"cell": {"a": 4.286, "b": 9.856, "c": 4.282}, "sites": [["Au", "4i", 0, 0.3524, 0], ["Au", "4j", 0, 0.1465, 0.5], ["Al", "2a", 0, 0, 0]], "relaxed_in": "r²SCAN", "starting_structure": "a calculated one from the Alexandria database"}, "values": {"unscreened_plasma_energy_of_free_electrons_eV": 7.43, "least_unscreened_plasma_energy_over_polarisations_eV": 7.23, "polarisation_of_plasmon_and_onset": "none, as they are those of the mean ε", "lowest_plasmon_eV": null, "interband_onset_eV": null, "reflectance_percent": {"450 nm": 67, "550 nm": 79, "633 nm": 79, "650 nm": 80}, "permittivity_at_633_nm": {"ε1": -18, "ε2": 11}, "interband_ε2": {"0.5 eV": 78, "0.75 eV": 56, "1 eV": 48, "1.25 eV": 30, "1.5 eV": 17, "2 eV": 11, "3 eV": 4.9, "5 eV": 5.0}, "plasmonic_quality_−ε1/ε2_at_633_nm": 1.6, "colour_CIELAB": {"L*": 91, "a*": -3, "b*": 8, "C*": 9}, "sunlight_absorbed_by_an_opaque_piece_percent": 21, "daylight_through_a_10_nm_film_percent": 33, "width_of_hyperbolic_range_eV": 0.0, "absorption_of_a_small_sphere_in_water_um2_per_um3": {"400 to 700 nm": 25, "700 to 1350 nm": 2.1}, "mean_interband_ε2_from_800_to_2500_nm": 43}, "ground_state": {"method": "r²SCAN", "program": "dft", "energy_above_hull_meV_per_atom": 22, "magnetic_order": "none"}, "notes_on_the_results": {"notes": ["The free electrons' plasma energy is 7.43 eV (7.2 along a, 7.7 along b and 7.4 along c). The mean ε₁ first rises through zero at 6.21 eV, but with an ε₂ of 3.9 that is too damped to count as a plasmon. With such a loss a zero counts only if its width is under a fifth of its energy, and this one's width is more than that energy. The mean ε has no plasmon up to 23 eV.", "Up to 8 eV, the mean ε₂ of the transitions between bands has local peaks of 75 at 0.5 eV and 6.0 at 3.9 eV. It is already over 1 at 0.3 eV, the lowest energy that is looked at, so no onset is given.", "At 633 nm, by axis, ε is −20 + 8.0i along a, −17 + 13i along b and −16 + 14i along c. Depending on the polarisation, it reflects 86% along a, 77% along b and 75% along c, a contrast of 10 points by the unrounded values.", "The absorption of a small sphere of it in water has no strong, clear peak between 0.5 and 5 eV, but rises to 81 μm² per μm³ by 5 eV. The sphere's plasmon needs ε₁ near −3.5 and a small ε₂.", "From 5.83 eV to 7.09 eV, ε₁ is negative for one polarisation and positive for another, and that is the widest of several such stretches. But to count as hyperbolic it has to be larger in size than ε₂ in both, and no such range is 0.05 eV wide. Within that stretch it comes nearest at 6.28 eV, where ε is 0.47 + 4.2i along a, −0.48 + 3.9i along b and 0.26 + 3.7i along c.", "The remaining notes are on the crystal's structure and ground state.", "The crystal lies 22 meV per atom above another structure of this formula, a measured one (COD 1523317) in space group P2_13."]}, "run_times": {"this_property": ["r²SCAN single point with independent-particle optics (5 atoms, 600 k-points, 300-point k-mesh for the optics, 70 bands, k·p interpolation between the k-points): 38 s on 4 vCPUs (Intel Xeon)."]}}